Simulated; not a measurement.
{"formula": "Ba3LuSb3", "space_group": "C2/c", "property": "electric field gradients and quadrupole couplings", "method": {"name": "r²SCAN+rVV10", "program": "dft", "known_error": "In our tests on 74 crystals, 83 quadrupole couplings of various elements lay typically 10% from the measured ones, and within 25% four times in five, though small ones can be far off."}, "notes": ["The gradients are for atoms at rest. Vzz is the tensor's principal value of largest size. A coupling is the size of eQVzz/h, for the isotope's tabulated quadrupole moment Q (Stone, IAEA, INDC(NDS)-0833, 2021). A site's number counts its element's sites in the structure's order.", "Spin–orbit coupling is left out, which can move the gradients at and beside Lu and Sb. In our tests it moved some heavy elements' by next to nothing, and Bi's in Bi₂Se₃ by over half."], "caution": "The crystal's structure or ground state is in some doubt; see the notes after the results.", "structure": {"cell": {"a": 10.564, "b": 13.487, "c": 8.564, "beta": 119.68}, "sites": [["Ba", "4a", 0, 0, 0], ["Ba", "8f", 0.1663, 0.2935, 0.1967], ["Lu", "4e", 0, 0.5591, 0.25], ["Sb", "4e", 0, 0.7847, 0.25], ["Sb", "8f", 0.1987, 0.4341, 0.5699]], "relaxed_in": "r²SCAN+rVV10", "starting_structure": "a guess, made by putting other elements into another crystal's structure, and relaxing or resizing it with learned potentials"}, "values": {"sites": {"Ba1": {"Vzz_1e21_V_per_m2": 5.31, "asymmetry": 0.29, "isotope": "137Ba", "quadrupole_coupling_size_MHz": 30.3, "highest_NQR_line_MHz": 15.4}, "Ba2": {"Vzz_1e21_V_per_m2": 9.51, "asymmetry": 0.09, "isotope": "137Ba", "quadrupole_coupling_size_MHz": 54.3, "highest_NQR_line_MHz": 27.2}, "Lu": {"Vzz_1e21_V_per_m2": 6.22, "asymmetry": 0.46, "isotope": "175Lu", "quadrupole_coupling_size_MHz": 525, "highest_NQR_line_MHz": 110}, "Sb1": {"Vzz_1e21_V_per_m2": -4.81, "asymmetry": 0.01, "Vzz_axis": "towards a neighbouring Ba", "isotope": "121Sb", "quadrupole_coupling_size_MHz": 63.1, "highest_NQR_line_MHz": 18.9}, "Sb2": {"Vzz_1e21_V_per_m2": -5.64, "asymmetry": 0.14, "Vzz_axis": "at 30° to its shortest bond (to Lu)", "isotope": "121Sb", "quadrupole_coupling_size_MHz": 74.0, "highest_NQR_line_MHz": 22.1}}}, "ground_state": {"method": "r²SCAN+rVV10", "program": "dft", "energy_above_hull_meV_per_atom": 0, "magnetic_order": "none"}, "notes_on_the_results": {"notes": ["By Löwdin's projections, Sb1's p orbital along the axis of Vzz holds 1.31 electrons, and the two across it 1.32 each on average; Sb2's p orbital along the axis of Vzz holds 1.35 electrons, and the two across it 1.32 each on average. These counts move charge from anions to cations, so they compare only between sites with like neighbours, and to about 0.03 electron. In our tests an imbalance of under 0.2 electron followed the gradient poorly.", "The remaining notes are on the crystal's structure and ground state.", "In r²SCAN+rVV10, a gap as narrow as this crystal's is often half the real one, or less."]}, "run_times": {"this_property": ["r²SCAN+rVV10 single point with electric field gradients (14 atoms, 80 k-points): 26 s on 16 vCPUs (Intel Xeon).", "r²SCAN+rVV10 single point (14 atoms, 80 k-points): 52 s on 16 vCPUs (Intel Xeon).", "Together these used 21 vCPU-minutes."]}}